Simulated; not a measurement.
{"formula": "BaV2O6", "space_group": "P2_1/c", "property": "large polarons", "method": {"name": "r²SCAN, by Fröhlich's model and Feynman's solution of it, from the band masses, the Born charges and the vibrations at Γ", "program": "dft", "known_error": "In our tests on six simple semiconductors and halides, the electrons' coupling lay within 20% of the value that follows from measurements in five (listed by Devreese, arXiv:cond-mat/0004497) and was half of it in CuCl (whose measured phonon we took from memory), and holes, edges of d or f bands and compounds of Pb, Bi or Po weren't tested."}, "notes": ["Masses are in electron masses, at the polar phonons' energy from each band edge, and α is the Fröhlich coupling. The model leaves out short-range forces, which can trap a carrier whatever its α.", "Here k is in the reciprocal vectors of the cell that is given.", "The remaining notes are on the crystal's structure and ground state.", "In our tests on thirteen oxides of pentavalent V, the gap in r²SCAN was from 13% narrower than the measured one to 30% wider, and more often wider."], "structure": {"cell": {"a": 4.563, "b": 5.302, "c": 9.934, "beta": 93.85}, "sites": [["Ba", "2a", 0, 0, 0], ["V", "4e", 0.4071, 0.029, 0.3559], ["O", "4e", 0.0488, 0.0395, 0.3491], ["O", "4e", 0.4886, 0.6551, 0.716], ["O", "4e", 0.4976, 0.7182, 0.9766]], "relaxed_in": "r²SCAN", "starting_structure": "a guess, made by putting other elements into another crystal's structure, and relaxing or resizing it with learned potentials"}, "values": {"electron_frohlich_coupling": null, "electron_polaron_binding_meV": null, "electron_polaron_mass_m_e": null, "hole_frohlich_coupling": 4.92, "hole_polaron_binding_meV": 252, "hole_polaron_mass_m_e": null, "mean_longitudinal_polar_phonon_meV": 51}, "ground_state": {"method": "r²SCAN", "program": "dft", "energy_above_hull_meV_per_atom": 26, "magnetic_order": "none"}, "notes_on_the_results": {"notes": ["ε∞ is 4.93 and ε₀ is 37.0, and 1/ε∞ − 1/ε₀, as a mean over directions, is 0.167. The longitudinal polar modes that screen most lie between 11 and 118 meV. One mean stands for them only roughly.", "Electrons, at Γ: the conductivity mass is 2.4, and α uses ⟨√m⟩² = 3.0. Summed over the polar modes, α is 5.44, and with a mean phonon of 50 meV the length √(ħ/2mω) is 5.0 Å. The polaron is bound by 294 meV, and its mass is 20. With the band's anisotropy, the coupling adds to the polaron's mass, to first order, as α = 7.51 would in a round band. By direction and band, the masses run from about 0.89 to 18 or more, so one mass stands for them only roughly. The polaron's mass is unsure, since at so strong a coupling it rises steeply with any error in α, and the carrier may trap itself. None of these numbers for the electrons counts as a value, since in r²SCAN another valley at the zone-boundary point k = (0.5, 0, 0), or a flat stretch of the band, lies within 0.05 eV of their edge, and the model leaves that out.", "Holes, at Γ: the conductivity mass is 2.0, and α uses ⟨√m⟩² = 2.4. Summed over the polar modes, α is 4.92, and with a mean phonon of 48 meV the length √(ħ/2mω) is 5.7 Å. The polaron is bound by 252 meV, and its mass is 16. With the band's anisotropy, the coupling adds to the polaron's mass, to first order, as α = 6.84 would in a round band. By direction and band, the masses run from about 0.98 to 42 or more, so one mass stands for them only roughly. The polaron's mass counts as no value, since at so strong a coupling it rises steeply with any error in α, and the carrier may trap itself. Many carriers would lie further from the edge than the band was followed, so the conductivity mass and the polaron's mass are rough. At 0.69 Å⁻¹ from this edge the band is still within 0.03 eV of it, so these carriers' values are rough.", "Each band within 0.12 eV of an edge is calculated out to 0.4 Å⁻¹ from it, and interpolated smoothly between the calculated directions. The conductivity mass is from the carriers' mean squared speed in those bands, by Boltzmann's weights. Their kT is set to two fifths of the phonons' energy, so that a parabolic band's current would be carried at that energy.", "For the coupling and the range of masses, a band is taken as a parabola in each direction, which understates α and the polaron's mass where it flattens further out. Where it doesn't reach the phonons' energy, the parabola is fitted where it comes nearest to that, and is rough. In the coupling, a split-off band counts by its Boltzmann factor at 300 K, or is left out if it's over 0.04 eV away and flat in some direction. A polaron's mass is the conductivity mass times the factor that Feynman's whole solution gives for the ellipsoid that best fits its band.", "The remaining notes are on the crystal's structure and ground state.", "The crystal lies 26 meV per atom above another structure of this formula, one from the Materials Project in space group C222."]}, "run_times": {"this_property": ["r²SCAN DFPT Γ-point phonons, permittivity and Born charges with their ground state (18 atoms, 64 k-points, further k-points of its own for the field's response): 43 s on 16 vCPUs (AMD EPYC).", "r²SCAN DFPT Γ-point phonons with their ground state (18 atoms, 252 k-points): 1.8 min on 16 vCPUs (AMD EPYC).", "r²SCAN single point with band energies (18 atoms, 40 k-points, bands at 105 k-points): 11 s on 16 vCPUs (AMD EPYC).", "r²SCAN single point with band energies, 5 runs (18 atoms, 40 k-points): from 10 s (bands at 1 k-point) to 15 s (bands at 20 k-points) on 4 vCPUs (AMD EPYC), summing to 64 s.", "Together these used 47 vCPU-minutes."]}}